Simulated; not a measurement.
{"formula": "CaRhBi2", "space_group": "P4/nmm", "property": "orbital make-up of the electronic states", "method": {"name": "r²SCAN+rVV10, with Löwdin's projections of the states", "program": "our DFT code", "known_error": "In our tests on 61 crystals, our DFT code and VASP agreed within 0.05 eV on a centre and 1 point on a share nine times in ten, but another choice of orbitals often changes a share by 10 to 60% of itself, and typically moves a centre by 0.1 eV, or by 0.3 for an early metal's d and 0.7 for a metal's p."}, "notes": ["Our DFT code projects the states on free atoms' orbitals, made orthogonal by Löwdin's method, and our own script averages over energy, so counts and shares are approximate.", "A shell's centre is the mean energy of the middle 80% of its filled states, over all its element's atoms, and its marks are the means around their 10% and 90% points. Its count includes its share of the bonds, so a formally empty shell has one too.", "Energies are from the Fermi level, and states are counted down to −12 eV, or −17 for Bi 6s and Bi 6p. A shell may have gaps between its marks, so its centre is a mean and needn't be a level. Weight in a distant band can pull a mark far out, and the centre too.", "Densities of states are of both spins, and are converged to about 5%, except beside narrow peaks and in dips. Those at the Fermi level are averaged over about 0.1 eV, so beside a steep edge they take in its tail.", "The rest of the states lies in shells that aren't named, such as most elements' outer s, or in no orbital, as between the atoms. Most metals' empty p shells aren't projected on, so their neighbours' counts and shares take in part of that weight.", "The empty d shell of Ca is projected on for the shares, and not for the counts.", "The d shell of Ca is wide enough to take in part of the neighbours' states, so its weight at the Fermi level can be too high.", "These states are calculated without spin–orbit coupling, which would split Bi 6p.", "The remaining notes are on the crystal's structure and ground state.", "The magnetic orders were compared without spin–orbit coupling, which is strong on Rh, and can change which is lowest."], "caution": "The crystal's structure or ground state is in some doubt; see the notes after the results.", "values": {"filled_shells": {"Rh 4d": {"electrons_per_atom": 8.5, "centre_eV": -2.5, "lower_mark_eV": -4.2, "upper_mark_eV": -1.2}, "Bi 6s": {"electrons_per_atom": 1.8, "centre_eV": -11.15, "lower_mark_eV": -12.3, "upper_mark_eV": -6.4}, "Bi 6p": {"electrons_per_atom": 3.6, "centre_eV": -2.9, "lower_mark_eV": -5.1, "upper_mark_eV": -0.7}}, "states_at_the_fermi_level_per_eV_per_atom": 0.51, "mean_states_per_eV_per_atom_in_ranges_from_the_fermi_level": {"−1.5 to 0 eV": 0.57, "−0.3 to 0 eV": 0.51, "0 to 0.3 eV": 0.53, "0 to 1.5 eV": 0.53}, "shares_at_the_fermi_level_percent": {"Bi 6p": 45, "Rh 4d": 32, "Ca 3d": 15, "Bi 6s": 2, "the rest": 5}, "states_at_the_fermi_level_per_eV_per_atom_of_its_element": {"Ca 3d": 0.3, "Rh 4d": 0.66, "Bi 6s": 0.025, "Bi 6p": 0.46}}, "structure": {"origin_choice": 2, "cell": {"a": 4.532, "c": 9.864}, "sites": [["Ca", "2c", 0.25, 0.25, 0.2374], ["Rh", "2a", 0.75, 0.25, 0], ["Bi", "2b", 0.75, 0.25, 0.5], ["Bi", "2c", 0.25, 0.25, 0.8484]], "relaxed_in": "r²SCAN+rVV10", "starting_structure": "a calculated one from the Alexandria database"}, "ground_state": {"method": "r²SCAN+rVV10", "program": "our DFT code", "energy_above_hull_meV_per_atom": 32, "magnetic_order": "ferromagnetic", "kind_of_order_is_decided_in_this_method": false}, "notes_on_the_results": {"notes": ["Within 1.5 eV of the Fermi level the density of states, per eV and atom and averaged over about 0.1 eV, is highest (1.12) at the lower end of that range. Within 1.5 eV of the Fermi level it is lowest (0.35) at −0.75 eV.", "The remaining notes are on the crystal's structure and ground state.", "The magnetic order is undecided, since the lowest states are too close to rank with confidence. DFT often gives a metal weak moments that the real one lacks, so this one's may not be real."]}, "run_times": {"this_property": ["Our DFT code, r²SCAN+rVV10 single point with density of states, 2 runs (8 atoms, 256 k-points, 1,575-point k-mesh for the density of states, spin-polarised): 37 s each on 16 vCPUs (AMD EPYC).", "Of these, the runs added for the analysis of the shells (methods run: r²SCAN+rVV10) used 9.9 vCPU-minutes.", "Of these, the runs added for the analysis of the Fermi level (methods run: r²SCAN+rVV10) used 9.9 vCPU-minutes.", "A calculation may also rest on runs that weren't added for it."]}}